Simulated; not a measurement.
{"formula": "CoSe", "space_group": "P6_3/mmc", "property": "electric field gradients and quadrupole couplings", "method": {"name": "r²SCAN", "program": "dft", "known_error": "In our tests on 74 crystals, none a known magnet or with a U, 83 quadrupole couplings lay typically 10% from the measured ones, but small ones can be far off, and in four salts with nearly degenerate d orbitals Fe's Mössbauer splittings were mostly 1.6 to 3 times too large."}, "notes": ["The gradients are for atoms at rest. Vzz is the tensor's principal value of largest size. A coupling is the size of eQVzz/h, for the isotope's tabulated quadrupole moment Q (Stone, IAEA, INDC(NDS)-0833, 2021).", "The gradients are those of the magnetic state, whose order, uneven filling of the orbitals or slight distortion can give a site a gradient or an asymmetry that the structure's symmetry forbids. Where it makes a site's atoms differ, the largest is given. An NQR line leaves out the hyperfine field of that order, which would split it.", "The remaining notes are on the crystal's structure and ground state.", "A real form can lie above another if it is made at high pressure or temperature. DFT can also misrank two forms, as r²SCAN puts rutile above anatase, and hcp Co above bcc.", "A non-collinear magnetic order, of which none was calculated, may be lower.", "Without a U, r²SCAN can turn an insulating sulfide or selenide with moments into a metal, as r²SCAN did GaV₄S₈ in our tests, though most such metals had no gap in HSE06 either.", "r²SCAN can give a metal moments that are too large, or that the real one lacks, and can choose the wrong order."], "caution": "Some of these results are doubtful; see the notes after them.", "structure": {"cell": {"a": 3.737, "c": 5.175}, "sites": [["Co", "2a", 0, 0, 0], ["Se", "2c", "1/3", "2/3", 0.25]], "relaxed_in": "r²SCAN", "starting_structure": "a calculated one from the Materials Project"}, "values": {"sites": {"Co": {"Vzz_1e21_V_per_m2": 1.09, "asymmetry": 0.0, "Vzz_axis": "along c (towards a neighbouring Co)", "isotope": "59Co", "quadrupole_coupling_size_MHz": 11.0, "highest_NQR_line_MHz": 2.36}, "Se": {"Vzz_1e21_V_per_m2": -2.08, "asymmetry": 0.0}}}, "ground_state": {"method": "r²SCAN", "program": "dft", "energy_above_hull_meV_per_atom": 85, "magnetic_order": "ferromagnetic"}, "notes_on_the_results": {"notes": ["By Löwdin's projections, Co's d orbitals hold 7.79 electrons, and dxy + dx²−y² − (dxz + dyz)/2 − dz² is +0.06, with z along the axis of Vzz. These counts move charge from anions to cations, so they compare only between sites with like neighbours, and to about 0.03 electron. A positive imbalance makes Vzz more positive, but uneven p orbitals, which aren't counted, often outweigh it.", "At Se, a coarser mesh of k-points may change the gradient by up to a quarter, or by 0.04 × 10²¹ V/m² where it is small.", "The remaining notes are on the crystal's structure and ground state.", "The crystal lies 85 meV per atom above another structure of this formula, one built by analogy with a form of MnSe, in space group F-43m."]}, "run_times": {"this_property": ["r²SCAN single point with electric field gradients, 2 runs (4 atoms, spin-polarised): 34 s (7,744 k-points) and 56 s (19,800 k-points) on 16 vCPUs.", "r²SCAN single point (4 atoms, 5,200 k-points, spin-polarised): 66 s on 4 vCPUs (AMD EPYC).", "Together these used 28 vCPU-minutes."]}}